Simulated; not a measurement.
{"formula": "Mg30CrVO32", "space_group": "P4/mmm", "property": "magnetic ground state among collinear orders", "method": {"name": "r²SCAN+U (U = 1 eV on Cr and 1 eV on V)", "program": "dft", "known_error": "On oxides and halides with a U in our tests, it told rightly whether a magnet has a net moment or is an antiferromagnet in 158 of 184, missed measured ordered moments by 0.3 μB on average, and gave an order to 10 of 11 that really have none. Its competing phases and elements may have used any of our builds. Put on one zero, their energies agreed within 0.13 meV per atom in nine of ten, but about one magnetic run in fifty ended in another state."}, "notes": ["The moments are spins alone, and a site's is that within a sphere whose radius is about 0.4 of its atom's shortest bond.", "In our tests on oxides, the gap in r²SCAN with a U missed measured ones by 0.5 eV on average, and was about as often too wide as too narrow."], "caution": "Some of these results are doubtful; see the notes after them.", "values": {"magnetic_order": "ferrimagnetic", "kind_of_order_is_decided_in_this_method": false, "net_moment_μB_per_formula_unit": 1.0, "magnetisation_T": 0.019, "site_moments_μB": {"Cr": 3.11, "V": -2.23}, "list_of_orders": [{"order": "the ground state's order (spins opposed in all of the Cr–V pairs at 4.20 Å and none of the Cr–Cr pairs at 8.45 Å)", "energy_meV_per_magnetic_atom": -35}, {"order": "spins opposed in all of the Cr–V pairs at 4.20 Å and half of the Cr–Cr pairs at 8.45 Å", "energy_meV_per_magnetic_atom": -35}, {"order": "spins opposed in all of the Cr–V pairs at 4.20 Å and all of the Cr–Cr pairs at 8.45 Å", "energy_meV_per_magnetic_atom": -35}, {"order": "parallel spins", "energy_meV_per_magnetic_atom": 0}]}, "structure": {"cell": {"a": 8.452, "c": 8.394}, "sites": [["Mg", "1a", 0, 0, 0], ["Mg", "1b", 0, 0, 0.5], ["Mg", "2e", 0, 0.5, 0.5], ["Mg", "2f", 0, 0.5, 0], ["Mg", "4j", 0.2493, 0.2493, 0], ["Mg", "4k", 0.2496, 0.2496, 0.5], ["Mg", "8s", 0.2498, 0, 0.2499], ["Mg", "8t", 0.2477, 0.5, 0.2491], ["Cr", "1c", 0.5, 0.5, 0], ["V", "1d", 0.5, 0.5, 0.5], ["O", "2g", 0, 0, 0.2504], ["O", "2h", 0.5, 0.5, 0.2439], ["O", "4i", 0, 0.5, 0.2513], ["O", "4l", 0.2486, 0, 0], ["O", "4m", 0.2495, 0, 0.5], ["O", "4n", 0.2402, 0.5, 0], ["O", "4o", 0.2463, 0.5, 0.5], ["O", "8r", 0.2505, 0.2505, 0.2501]], "relaxed_in": "r²SCAN+U (U = 1 eV on Cr and 1 eV on V)", "starting_structure": "a calculated one from the Materials Project"}, "ground_state": {"method": "r²SCAN+U", "program": "dft", "energy_above_hull_meV_per_atom": 22}, "notes_on_the_results": {"notes": ["By their coarse meshes of k-points, the list's energies can be several meV off.", "The lowest calculated mixture of competing phases rests on the fitted energy of Cr, with which that metal's compounds are usually off by 0.1 eV for each of its atoms, and seldom by over 0.3. Alloys and other metal-rich compounds of Cr are left out in r²SCAN+U, and one of them might lower the mixture.", "The magnetic order is undecided, since the lowest states are too close to rank with confidence. One of them has opposed spins and no net moment, and the values are for another. Spins are opposed in all of the Cr–V pairs at 4.20 Å. The pairs that O bridges at over 140° are Cr–O–V at 4.20 Å (180°), all opposed.", "This is the lowest state found from nine collinear starts. The list's distances and energies, per Cr or V atom, are from rougher runs with fewer k-points, on the structure relaxed from parallel spins. With the two compared states relaxed and with the full k-points, this state lies 35 meV per Cr or V atom below parallel spins. The list leaves out further states, from −17.8 up.", "The electrons with a U may settle in several states, and this is the lowest that a search found in this cell."]}}